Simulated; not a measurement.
{"film": "amorphous In–Ga–Zn oxide (In:Ga:Zn = 3:2:1)", "defect": "one added H", "method": "Plane-wave PAW DFT in VASP 6.6.1, with the potentials In_d, Ga_d_GW, Zn, O and H, at 450 eV, in a periodic amorphous cell of about 72 metal atoms, made self-consistent at the one k-point (¼, ¼, ¼). Each run begins with a rough one in PBEsol, which in a charged cell gives a BRMIX warning, as it starts from neutral atoms. Every run is a single point at a structure that r²SCAN relaxed in our DFT code, in a cell that a learned potential had quenched. A defect's structure is a minimum from a search about one site. It needn't be the lowest there, nor its charge the stable one. The cell has one defect for about 100 O, and a uniform background cancels any charge. Its O are matched to the perfect film's by the least movement, which also names any vacant site, and a distance from the defect is from the nearest of that site and its H. r²SCAN and LAK are meta-GGAs, and HSE06 is a screened hybrid. A shift is a core electron's binding energy, as XPS sees it, less its element's mean in the perfect cell. An initial-state shift has no hole, and is that of the depth of r²SCAN's 1s level, for the metals too. A shift with the hole comes from the cost in total energy of taking an electron from one atom's O 1s, In 3d, Ga 2p or Zn 2p shell and out of the cell, while the valence electrons relax, without spin, and the atoms and the other core electrons are held. That cost less the 1s level's depth is set against its mean over eight O, or two atoms of that metal, drawn at random from the perfect cell, and the difference is added to the initial-state shift. A defect's cell is aligned with the perfect one on the levels of the half of the atoms that lie furthest from the defect. The atoms described are any hydroxyl's O, the nearest metal to any H on metal and, where electrons are trapped, the nearby metal or pair of metals whose spheres gain most s electrons in r²SCAN. Beside an H, those must also match the metals that hold the electrons in our DFT code. If that leaves no O or no metal, the most changed one is added, which is that within 4 Å whose 1s level the defect moves most, up or down. In, Ga and Zn count as bonded to O within 2.65, 2.35 and 2.5 Å, and to H within 2.45, 2.2 and 2.25, and H to O within 1.3.", "film's_making": "The film is modelled by 8 cubic, periodic and stoichiometric cells of 174 atoms, with no surface and no hydrogen of their own. A learned potential cooled each from a melt, at 10 K/ps from 1,900 to 700 K, at no pressure. r²SCAN relaxed the cells to zero pressure, though a cube keeps a shear stress of about 1 GPa, and aged them: it put a vacancy (neutral, and +2) or a proton at each O, or a hydride beside each metal atom, relaxed, undid that and relaxed again, and kept any form that was over 0.04 eV lower with no O–O or metal–metal bond. A wider search can still find lower ones. A sputtered or ALD film isn't made so, and its structure may differ.", "known_errors": "An initial-state shift can have the wrong sign beside a defect: in our first 450 or so defects, r²SCAN's hole added 0.4 to 1.0 eV at a hydroxyl, and took 0.3 to 1.0 eV from a metal with trapped electrons, 0.2 ± 0.1 from a hydride's metal and 0.1 ± 0.2 from an O beside a vacancy. Beside a charged defect that was alone, with no free carriers, the shifts would be roughly 0.2 eV higher for each positive charge and lower for each negative one, which can be 100% of them, and that isn't added. The few drawn atoms leave the zero of the shifts with a hole unsure by about 0.04 eV, or 8% of a shift of 0.5 eV. In five defects' cells, a cutoff of 600 eV or four k-points moved r²SCAN's shifts by at most 0.01 eV, or 2% of their mean size. Between gases, such shifts were within about 5% of those of PySCF with all electrons, though each metal had only two or three gases. No larger cell was tried, and no second code has repeated a film.", "lab_check": "Against hydroxyls' measured O 1s shifts in eight crystalline hydroxides and oxyhydroxides, r²SCAN's were 14% (0.16 eV) off on average, mostly too small, which passes our bar of 25%. LAK's and HSE06's were 12% off. In amorphous InGaZnO₄, ZnGa₂O₄ and ZnAl₂O₄, seven separations of O 1s from a metal's line, less the same in that metal's own oxide, were 92% (0.23 eV) off in r²SCAN, which misses that bar, though the sources themselves scatter by 0.1 to 0.3 eV. The shifts of metal–metal bonds in GaSe and InSe had the right sign and were 33% too small, but are too few for a test. No shift at a vacancy or a hydride was checked.", "series": "XPS shifts: added H atoms in amorphous In–Ga–Zn oxide (In:Ga:Zn = 3:2:1)", "cell": {"name": "cell 7, site 80", "atoms_with_no_defect": "In36 Ga24 Zn12 O102", "side_Å": 13.07, "film's_density_g/cm³": 6.15}, "charge": "+1", "hydrogen_is": "a hydroxyl", "atoms_within_4_Å_of_the_defect_or_described_below,_by_their_numbers_in_this_cell,_xyz_in_Å": "H 174: 0.00 0.00 0.00; O 91: -0.78 0.02 -0.58; O 121: 1.19 0.55 1.41; O 163: -1.10 -0.88 1.89; Ga 38: -2.09 -1.27 0.13; In 15: -0.91 2.22 -0.87; Ga 39: 0.94 -1.35 2.13; Ga 46: 2.45 1.18 0.29; O 80: 1.33 2.35 -0.70; O 85: 2.62 0.03 -1.22; O 137: -1.16 2.62 1.15; In 23: -1.94 1.03 2.26; O 164: -0.31 1.46 -2.87; In 6: -1.63 -0.26 -2.88; O 151: 2.56 -1.82 1.22; Ga 50: 2.87 -1.74 -0.61; O 156: -2.34 -1.86 -1.72; O 108: 1.64 -2.65 -1.54; O 90: -3.48 -0.06 0.60; In 5: 1.96 1.47 -2.72; O 145: -2.89 1.26 -1.94; O 111: -2.09 -3.03 0.65; In 4: 1.17 1.76 3.12; O 141: 0.25 -3.02 2.59", "atoms": [{"line": "O 1s of atom 91", "is": "a hydroxyl's O", "neighbours_(and_how_many_O_each_metal_has)": "Ga at 1.97 Å (5 O), In at 2.22 Å (6 O), In at 2.47 Å (6 O); H at 0.975 Å", "from_the_defect_Å": 0.97, "in_the_perfect_film": "Ga at 1.85 Å (5 O), In at 2.11 Å (6 O), In at 2.20 Å (6 O)", "moved_from_there_Å": 0.21, "initial-state_shift_in_r²SCAN_eV": 0.73, "of_which_the_change_from_the_perfect_film_eV": 1.65, "shift_with_the_hole_eV": {"r²SCAN": 1.5, "LAK": 1.65, "HSE06": 1.5}}, {"line": "In 3d of atom 6", "is": "the most changed metal within 4 Å", "neighbours": "O at 2.05, 2.10, 2.15, 2.17, 2.18 and 2.47 Å; nearest metal Ga at 3.20 Å", "from_the_defect_Å": 3.32, "in_the_perfect_film": "O at 2.06, 2.13, 2.19, 2.20, 2.21 and 2.21 Å; nearest metal Ga at 3.05 Å", "moved_from_there_Å": 0.1, "initial-state_shift_in_r²SCAN_eV": -0.37, "of_which_the_change_from_the_perfect_film_eV": 0.45, "shift_with_the_hole_eV": {"r²SCAN": -0.26, "LAK": -0.27, "HSE06": -0.27}}], "other_atoms_within_4_Å": {"columns": "the atom (and its neighbours), its distance from the defect in Å, its initial-state shift in r²SCAN, and the change in that from the perfect film, in eV", "rows": ["O 121 (InGa2) 1.93 0.25 0.30", "O 163 (In2Ga2) 2.36 -0.10 0.08", "Ga 38 (5 O) 2.45 -0.04 0.40", "In 15 (6 O) 2.55 0.46 0.33", "Ga 39 (5 O) 2.69 -0.07 0.17", "Ga 46 (4 O) 2.73 0.28 0.16", "O 80 (In2Ga2) 2.79 0.40 0.06", "O 85 (In2Ga2) 2.89 0.39 0.03", "O 137 (In3) 3.09 -0.13 0.08", "In 23 (6 O) 3.15 0.05 0.08", "O 164 (In3Ga) 3.23 0.08 0.28", "O 151 (InGa2) 3.37 0.12 0.05", "Ga 50 (4 O) 3.41 0.32 0.06", "O 156 (In3Ga) 3.45 -0.29 0.34", "O 108 (InGaZn) 3.47 0.18 0.08", "O 90 (In2GaZn) 3.53 0.29 0.17", "In 5 (6 O) 3.66 0.15 0.08", "O 145 (In2GaZn) 3.70 0.34 0.33", "O 111 (In2Ga) 3.74 -0.62 0.14", "In 4 (6 O) 3.77 0.53 0.13", "O 141 (In2Ga) 3.99 -0.68 0.12"]}, "initial-state_shifts_in_r²SCAN_of_the_cell's_101_O_other_than_a_hydroxyl's": {"mean_change_from_the_perfect_film_of_the_13_within_4_Å_eV": 0.16, "greatest_eV": {"here": 0.68, "at_the_same_sites_in_the_perfect_film": 0.69}, "number_over_+0.8_eV": {"here": 0, "at_the_same_sites_in_the_perfect_film": 0}}, "rough_addition_to_the_shifts_beside_the_defect_if_it_were_alone,_with_no_background_or_free_carriers,_as_a_point_charge_in_the_film's_calculated_static_permittivity_eV": 0.18, "mean_seconds_for_one_hole_on_16_vCPUs,_with_the_last_two_starting_from_r²SCAN's_orbitals": {"the start in PBEsol": 274, "r²SCAN": 420, "LAK": 554, "HSE06": 3004}, "run_times": ["r²SCAN ground state, with core levels and field gradients, in VASP, 2 runs (174 to 175 atoms): 534 to 1,096 s each on 16 vCPUs (Intel Xeon).", "single points with a core hole in r²SCAN, then LAK, then HSE06, in VASP, 2 runs (175 atoms): 4,221 to 4,286 s each on 16 vCPUs (AMD EPYC, Intel Xeon).", "LAK ground state, with core levels and field gradients, in VASP (175 atoms): 627 s on 16 vCPUs (AMD EPYC).", "HSE06 ground state, with core levels and field gradients, in VASP (175 atoms): 3,416 s on 16 vCPUs (Intel Xeon)."]}